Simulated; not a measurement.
{"formula": "Ca2AlNbO6", "space_group": "P2_1/c", "property": "relaxed structure and ground state", "method": {"name": "r²SCAN+rVV10", "program": "dft", "in_general": "The crystal is relaxed with density functional theory in a plane-wave PAW code, using r²SCAN+rVV10, with spin. That is r²SCAN, a meta-GGA functional, with the nonlocal rVV10 term for dispersion forces. DFT starts from a learned potential's guess (PET-MAD or PET-OMat) where that lies near the starting structure, and from the starting structure too where the guess goes far. A few collinear magnetic orders are tried wherever a moment survives, and the relaxation keeps the starting symmetry unless such an order lowers it. All this is at 0 K, for perfectly ordered crystals, without zero-point energy, spin–orbit coupling or a Hubbard U."}, "values": {"volume_Å3_per_atom": 10.98, "density_g_per_cm3": 4.48, "formation_energy_eV_per_atom": -3.349, "cohesive_energy_eV_per_atom": 6.55, "band_gap_eV": 4.04, "least_direct_gap_eV": 4.09, "magnetic_order": "none"}, "structure": {"cell": {"a": 5.347, "b": 5.412, "c": 9.275, "beta": 125.08}, "sites": [["Ca", "4e", 0.2414, 0.037, 0.749], ["Al", "2a", 0, 0, 0], ["Nb", "2d", 0.5, 0, 0.5], ["O", "4e", 0.1689, 0.2168, 0.4623], ["O", "4e", 0.2451, 0.7078, 0.4618], ["O", "4e", 0.3174, 0.0164, 0.2448]], "relaxed_in": "r²SCAN+rVV10", "starting_structure": "a calculated one from the Open Quantum Materials Database", "before_relaxation": {"space_group": "P2_1/c", "cell": {"a": 5.363, "b": 5.446, "c": 9.312, "beta": 125.04}, "sites": [["Ca", "4e", 0.2407, 0.04, 0.7487], ["Al", "2a", 0, 0, 0], ["Nb", "2d", 0.5, 0, 0.5], ["O", "4e", 0.1633, 0.2154, 0.4607], ["O", "4e", 0.2447, 0.7045, 0.4599], ["O", "4e", 0.3197, 0.019, 0.2435]]}}, "notes_on_the_results": {"notes": ["Relaxed Ca₂AlNbO₆: space group P2_1/c, 20 atoms in the primitive cell, 10.98 Å³ per atom, 4.48 g/cm³", "Neighbours: Ca has 10 O (8 at 2.34 to 2.67 and 2 at 3.03 to 3.04 Å) [2 more O at 3.21 to 3.23 Å]. Al has 6 O (2 at 1.90 and 4 at 1.91 Å) [AlO₆ octahedron]. Nb has 6 O at 1.98 Å [NbO₆ octahedron]. O1 has 1 Al at 1.91 Å, 1 Nb at 1.98 Å (Al–O–Nb 156°) and 3 Ca (1 at 2.37, 1 at 2.59 and 1 at 2.64 Å). O2 has 1 Al at 1.91 Å, 1 Nb at 1.98 Å (Al–O–Nb 156°) and 3 Ca (1 at 2.37, 1 at 2.58 and 1 at 2.67 Å). O3 has 1 Al at 1.90 Å, 1 Nb at 1.98 Å (Al–O–Nb 156°) and 4 Ca (2 at 2.34 to 2.46 and 2 at 3.03 to 3.04 Å). The shortest Ca–Al distance is 3.14 Å, Ca–Nb 3.15 Å, Ca–Ca 3.75 Å and Al–Nb 3.80 Å.", "Formation energy: −3.349 eV per atom, from fcc Ca (space group Fm-3m), fcc Al (space group Fm-3m), bcc Nb (space group Im-3m) and O₂ molecules.", "Magnetism: no moments survive from a start with parallel spins.", "Band gap (r²SCAN+rVV10): 4.04 eV, indirect, from a point near k = (0.4, 0.33, −0.4) to Γ. The least direct gap is 4.09 eV, at Γ. Here k is in the reciprocal axes of the conventional cell."]}, "run_times": {"this_calculation": ["r²SCAN+rVV10 single point (20 atoms, 36 k-points, spin-polarised): 58 s on 4 vCPUs (Intel Xeon).", "r²SCAN+rVV10 single point (20 atoms, 200 k-points): 24 s on 16 vCPUs (AMD EPYC).", "r²SCAN+rVV10 relaxation (20 atoms, 36 k-points, 7 steps): 19 s on 16 vCPUs (AMD EPYC).", "r²SCAN+rVV10 single point with band energies, 2 runs (20 atoms, 36 k-points): 5 s (bands at 36 k-points) and 19 s (bands at 97 k-points) on 16 vCPUs.", "Together these used 22 vCPU-minutes."]}}